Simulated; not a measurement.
{"formula": "CoAs3", "space_group": "Im-3", "property": "the elastic constants, and the bulk, shear and Young's moduli", "method": {"name": "small strains, starting from the crystal as relaxed in BEEF-vdW", "program": "VASP 6.6.1", "run_in": "BEEF-vdW", "as_run": ["VASP strained the relaxed crystal, in BEEF-vdW."], "in_general": "The cell is strained slightly along each independent direction, its atoms are relaxed, and the elastic constants are read from the stresses, in the ground state's own method and magnetic order. The moduli are Hill's means for a dense polycrystal at 0 K. They say how a perfect crystal gives at first, and nothing of when it yields or breaks. Our DFT code, VASP or ABINIT gives the forces and stresses, and our own scripts fit the constants to them. Outside our DFT code they also relax the atoms, and they correct VASP's stress for its cutoff."}, "notes": ["VASP strained the relaxed crystal, in BEEF-vdW."], "structure": {"cell": {"a": 8.319}, "sites": [["Co", "8c", 0.25, 0.25, 0.25], ["As", "24g", 0, 0.151, 0.3421]], "relaxed_in": "BEEF-vdW", "starting_structure": "a measured one from the Crystallography Open Database"}, "values": {"bulk_modulus_in_GPa": 102, "shear_modulus_in_GPa": 80, "Young's_modulus_in_GPa": 191}, "notes_on_the_results": {"notes": ["Elastic constants in GPa (atoms relaxed under strains of about 2%): C₁₁ = 223, C₁₂ = 42.1, C₄₄ = 73.8.", "A polycrystal, by Hill's mean: bulk modulus 102 GPa, shear modulus 80.1 GPa, Young's modulus 191 GPa, Poisson's ratio 0.19."]}, "run_times": {"this_calculation": ["The learned potential PET-OMat, finite-difference Hessian to precondition DFT's relaxation, 2 runs (16 atoms): 10 s each on 4 vCPUs (AMD EPYC).", "VASP, BEEF-vdW relaxation in a fixed cell for the elastic constants, 2 runs (16 atoms, 8×8×8 k-mesh, 3 steps): 30 to 53 min each on 32 vCPUs (AMD EPYC).", "Together these used 44 vCPU-hours."]}}